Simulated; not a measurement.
{"material": "perovskite SrTiO₃ with 1 La for Sr and 1 Al for Ti in 4 formula units, in the lowest arrangement found, as a (001) film clamped to the lattice of LaNiO₃", "wanted": "its permittivity, soft modes and gap, as a capacitor's dielectric", "series": ["perovskite SrTiO₃ with 1 La for Sr and 1 Al for Ti in 4 formula units, in the lowest arrangement found, as a (001) film clamped to the lattice of an electrode: the electrode changes"], "method": "Plane-wave PAW DFT in VASP 6.6.1 (a patched build, r10), at 0 K and without spin, in a neutral periodic cell, Sr₃LaTi₃AlO₁₂. It has a cutoff of 600 eV, mostly the GW potentials, a correction for Pulay stress, and 16 k-points, moved a quarter of a step off Γ. The learned potential PET-MAD searched for distortions from 33 shaken starts, and PBEsol relaxed its lowest minimum. As the cell repeats, its added La and Al atoms form endless rows of sites under 4 Å apart. Each functional relaxed the atoms and the lattice itself, and went on downhill wherever a vibration at Γ was unstable, alone or with a strain, whose stiffness was taken from the learned potential. So only distortions with this cell's period were tried. The film is a bulk cell with no surfaces, which can stretch and shear out of its plane. Its strain is counted from the stress-free cell's lattice in the same functional, made cubic at its own volume, and is positive in tension. The electrode gives only its lattice, which is relaxed in that functional without spin. The misfit is between the two crystals' lattices, each averaged to its ideal phase's symmetry. Force constants are by central differences: along all 57 directions in PBEsol, and along the soft and polar ones (13 in r²SCAN+rVV10 and 16 in the LDA) in the others, with PBEsol's between the rest. Optical permittivities and Born charges are by perturbation theory, which VASP doesn't have for meta-GGAs. So each permittivity that is labelled r²SCAN+rVV10 has that functional's structure and forces, but PBEsol's optical part and Born charges on that structure. For fields of 1 MV/cm, the atoms are relaxed at fixed strain under the field's forces on their zero-field Born charges, with the symmetry that the field leaves. Gaps are on a finer mesh through Γ. A hybrid's is for the r²SCAN+rVV10 structure, as PBEsol's gap there plus the hybrid's change from it on a coarse mesh. The dielectric-dependent hybrid is PBE0 with its share of exact exchange set to 1 over PBEsol's mean optical permittivity there.", "definitions": "Permittivities are relative and at fixed strain, for one domain with classical ions at 0 K, and have no part from moving walls, hopping defects or carriers. a, b and c are the conventional axes of the ideal perovskite structure, as this cell deforms them. Where it shears them, values along a, b and c are along the three perpendicular directions that lie nearest to them. A mean is a third of the trace. A numerical range is for every force constant being 0.1 eV/Å² stiffer or softer, and a permittivity is given as over a value where a direction that carries a dipole is too flat to resolve. The permittivity between two fields is the change in electric displacement over the change in field, each applied to the relaxed cell. An axis's soft mode is the lowest transverse vibration that gives at least a tenth of the ions' permittivity along it, or else the one that gives most. Where several give about a tenth, a slight change in the forces can change which that is. Even with no strain, a film's plane can split equal vibrations, and so their share. A negative frequency is an imaginary one. A polar distortion is one that allows a polarisation which the ions on their ideal sites wouldn't, and may be only a dopant's off-centring. Shifts are from the nearest ideal sites, less the anions' mean shift. Their polarisation has no part from the electrons, and includes that of the atoms that move around a dopant or vacancy, which isn't ferroelectricity. Space groups hold within 0.012 Å, and coordinations are Hoppe's effective ones. A cell's framework is the bonds of the cations on Ti's sites, up to 1.3 times each one's mean length. The cell counts as its phase while it keeps most of the ideal framework's bonds, gains few others, and keeps roughly its shape, so it may be tilted, distorted, or rebuilt around a dopant.", "known_errors": ["Against measurements, where the first method is judged by marks that were set beforehand. In these checks alone, a cell with any polar distortion counts as having a 1/ε of 0, since none of the measured crystals is ferroelectric.", "1/ε of titanates and KTaO₃ at room temperature, in r²SCAN+rVV10, PBEsol and the LDA: 5 values are off by a mean 46%, 61% and 32%, or with signs −43%, −61% and −12% (mark 20%). That misses. Scored again afterwards, with each polar cell's own permittivity: 5 values are off by a mean 36%, 42% and 32%, or with signs −33%, −41% and −12%.", "1/ε of rutile, titanates and BaZrO₃ under 50 K, in r²SCAN+rVV10, PBEsol and the LDA: 6 values are off by a mean 32%, 49% and 31%, or with signs −27%, −49% and −2.7% (mark 20%). That misses.", "1/ε between undoped oxides or their axes, in r²SCAN+rVV10, PBEsol and the LDA: 20 changes are off by 23%, 24% and 26% of their mean size (mark 50%); the sign is right in 20, 20 and 20 of 20 (mark 80%). That passes. Scored again afterwards, with each polar cell's own permittivity: 20 changes are off by 24%, 26% and 26% of their mean size; the sign is right in 20, 19 and 20 of 20.", "1/ε with doping or alloying, in rutile, perovskites and MgO, where Al in rutile has only a sign, in r²SCAN+rVV10, PBEsol and the LDA: 7 changes are off by 132%, 122% and 136% of their mean size (mark 50%); the sign is right in 8, 5 and 7 of 10 (mark 80%). That misses. Scored again afterwards, with each polar cell's own permittivity: 7 changes are off by 62%, 72% and 63% of their mean size; the sign is right in 8, 6 and 7 of 10.", "Whether a crystal, alloy or strained film is ferroelectric when cold, in r²SCAN+rVV10, PBEsol and the LDA: it's right in 17, 15 and 17 of 19 (mark 80%). That passes.", "Anatase's soft mode under strain, with no measurement on strained rutile, in r²SCAN+rVV10, PBEsol and the LDA: 3 changes are off by 113%, 121% and 62% of their mean size (mark 50%); the sign is right in 3, 3 and 3 of 3 (mark 100%). That misses.", "SrTiO₃'s permittivity between ±1 MV/cm at room temperature, from a fit that is probably extrapolated, and which of two directions in rutile a field lowers more, in r²SCAN+rVV10, PBEsol and the LDA: 1 value is off by 39%, 54% and 17%, or with signs 39%, 54% and 17% (mark 30%); the sign is right in 1, 1 and 1 of 1 (mark 100%). That misses.", "Undoped oxides' soft modes at room temperature, in r²SCAN+rVV10, PBEsol and the LDA: 11 values are off by a mean 17%, 27% and 15%, or with signs −14%, −27% and −9% (mark 15%). That misses.", "Lattice constants from rutile to RuO₂, IrO₂ and SnO₂, in r²SCAN+rVV10, PBEsol and the LDA: 6 changes are off by 10%, 17% and 16% of their mean size (mark 20%); the sign is right in 6, 6 and 6 of 6 (mark 100%). That passes.", "Undoped oxides' lattice constants at room temperature, in r²SCAN+rVV10, PBEsol and the LDA: 12 values are off by a mean 0.2%, 0.3% and 1.2%, or with signs −0.2%, −0.3% and −1.2% (mark 0.5%). That passes.", "Undoped oxides' optical permittivity, which for the first method is PBEsol's on its structure, in r²SCAN+rVV10, PBEsol and the LDA: 7 values are off by a mean 15%, 16% and 15%, or with signs 15%, 16% and 15% (mark 10%). That misses.", "Undoped oxides' gaps, mostly optical ones, in HSE06, the dielectric-dependent hybrid, r²SCAN+rVV10, PBEsol and the LDA: 18 values are off by a mean 8%, 6%, 29%, 42% and 40%, or with signs −2.6%, 3.0%, −29%, −42% and −40% (mark 10%); 11 changes are off by 38%, 20%, 38%, 48% and 43% of their mean size (mark 50%); the sign is right in 10, 11, 10, 9 and 10 of 11 (mark 80%). That passes.", "Undoped SrTiO₃ is slightly ferroelectric here in r²SCAN+rVV10 and PBEsol, but not in the LDA, so a change that undoes this can raise its permittivity. The real crystal isn't polar even when cold, because of its ions' quantum motion, which is left out here.", "A ferroelectric cell's permittivity is that of one frozen domain. So a dopant or strain that makes it more polar can lower it here, and yet raise it at room temperature, by bringing the Curie point nearer. No such permittivity has a check against measurements.", "A finer k-mesh moved a soft mode's force constant by up to 0.1 eV/Å² in rutile, anatase and SrTiO₃, which is about 3% of a permittivity of 100, and 30% of one of 1,000. Equivalent axes can differ by as much. Four cases were repeated whole on finer meshes, which moved their gaps by under 1%.", "In the first 63 repeats in Quantum ESPRESSO, with other potentials, PBEsol's 1/ε differed by a median 3%. Soft crystals differed more: KTaO₃'s permittivity was about 330 here and 2,500 there, and BaO's 109 and 75.", "A doped cell is one arrangement, and not an average over them. So the arrangement, and the cell's shape, can decide the sign of a change, and of a trend with the share.", "The learned potential slightly favours polar forms. Of the first 135 cells that were searched again from another seed, two ended lower, by 1 and 4 meV per formula unit. "], "static_permittivity_normal_to_the_film": {"r²SCAN+rVV10": 75.3, "PBEsol": 84.9, "LDA": 65.0}, "static_permittivity_along_a_b_c": {"r²SCAN+rVV10": [60.2, 97.2, 75.3], "PBEsol": [66.8, 120, 84.9], "LDA": [53.0, 77.2, 65.0]}, "mean_static_permittivity": {"r²SCAN+rVV10": 77.5, "PBEsol": 90.6, "LDA": 65.1}, "optical_permittivity_along_a_b_c": {"PBEsol on the r²SCAN+rVV10 structure": [5.67, 5.8, 5.67], "PBEsol": [5.65, 5.79, 5.67], "LDA": [5.66, 5.8, 5.67]}, "normal to the film": {"static_permittivity's_numerical_range": {"r²SCAN+rVV10": [73.0, 77.7], "PBEsol": [81.8, 88.2], "LDA": [63.3, 66.8]}, "permittivity_between_fields_of_±1_MV_per_cm": {"r²SCAN+rVV10": 72.1, "PBEsol": 79.8, "LDA": 63.4}, "polarisation_gained_in_each_field_uC_per_cm2": {"r²SCAN+rVV10": [6.25, 6.34], "PBEsol": [6.87, 7.08], "LDA": [5.48, 5.57]}, "energy_stored_in_each_field_J_per_cm3": {"r²SCAN+rVV10": [3.0, 3.11], "PBEsol": [3.3, 3.44], "LDA": [2.69, 2.76]}}, "soft_mode_along_a_b_c_per_cm": {"r²SCAN+rVV10": [103, 114, 148], "PBEsol": [99, 65, 138], "LDA": [183, 151, 155]}, "its_share_of_the_ions'_permittivity": {"r²SCAN+rVV10": [0.13, 0.15, 0.62], "PBEsol": [0.11, 0.15, 0.69], "LDA": [0.37, 0.42, 0.32]}, "the_cell's_lowest_and_highest_optical_vibration_per_cm": {"PBEsol": [65, 820]}, "gap_eV": {"r²SCAN+rVV10": 2.41, "PBEsol": 2.08, "LDA": 2.09, "HSE06": 3.56, "dielectric-dependent hybrid": 3.61}, "dielectric-dependent_hybrid's_share_of_exact_exchange": 0.175, "space_group": {"r²SCAN+rVV10": "P2, barely polar", "PBEsol": "P2, barely polar", "LDA": "P2, barely polar"}, "a_b_c_A": {"r²SCAN+rVV10": [3.806, 3.806, 3.929], "PBEsol": [3.796, 3.796, 3.928], "LDA": [3.759, 3.759, 3.898]}, "angles_deg": {"r²SCAN+rVV10": [90.0, 90.0, 90.0], "PBEsol": [90.0, 90.0, 90.0], "LDA": [90.0, 90.0, 90.0]}, "volume_per_formula_unit_A3": {"r²SCAN+rVV10": 56.9, "PBEsol": 56.58, "LDA": 55.07}, "mean_polar_shift_of_Ti_along_a_b_c_A": {"r²SCAN+rVV10": [0.0, 0.0, -0.009], "PBEsol": [0.0, 0.0, -0.005], "LDA": [0.0, 0.0, -0.006]}, "polarisation_of_the_ions'_shifts_by_formal_charges_uC_per_cm2": {"r²SCAN+rVV10": 0.1, "PBEsol": 0.5, "LDA": 0.4}, "mean_angle_at_the_anions_that_join_octahedra_deg": {"r²SCAN+rVV10": 171.4, "PBEsol": 170.2, "LDA": 170.0}, "as_a_film": {"normal_along_a_b_c": [0.0, 0.0, 1.0], "electrode's_a_A": {"r²SCAN+rVV10": [3.806], "PBEsol": [3.796], "LDA": [3.759]}, "strain_of_a_that_sets_the_plane_percent": {"r²SCAN+rVV10": [-1.54], "PBEsol": [-1.66], "LDA": [-1.74]}, "mean_stress_in_the_plane_GPa": {"r²SCAN+rVV10": -4.3, "PBEsol": -4.4, "LDA": -4.9}, "energy_over_the_stress-free_cell_meV_per_formula_unit": {"r²SCAN+rVV10": 18.1, "PBEsol": 19.7, "LDA": 22.3}}, "what_explains_them_in_r²SCAN+rVV10": {"by_element": {"Sr": {"mean_bond_A": 2.689, "shortest_bond_A": 2.575, "coordination": 11.1, "largest_shift_A": 0.09, "mean_PBEsol_born_charge_along_a_b_c_e": [2.58, 2.51, 2.67]}, "La": {"mean_bond_A": 2.648, "shortest_bond_A": 2.533, "coordination": 10.8, "largest_shift_A": 0.09, "mean_PBEsol_born_charge_along_a_b_c_e": [4.09, 4.39, 4.37]}, "Ti": {"mean_bond_A": 1.941, "shortest_bond_A": 1.923, "coordination": 6.0, "largest_shift_A": 0.03, "mean_PBEsol_born_charge_along_a_b_c_e": [6.4, 6.71, 6.22]}, "Al": {"mean_bond_A": 1.904, "shortest_bond_A": 1.882, "coordination": 5.9, "largest_shift_A": 0.0, "mean_PBEsol_born_charge_along_a_b_c_e": [3.91, 3.84, 3.95]}, "O": {"largest_shift_A": 0.36, "mean_PBEsol_born_charge_along_a_b_c_e": [-2.91, -2.99, -2.92]}}, "framework's_bonds": {"ideal": 24, "lost": 0, "new": 0}, "valence_edge": {"over_the_mean_potential_at_the_oxygen_cores_eV": 122.26, "elements'_shares": {"O": 0.97}}, "conduction_edge": {"over_the_mean_potential_at_the_oxygen_cores_eV": 124.67, "elements'_shares": {"Ti": 0.96}}}, "changes": {"from": "perovskite SrTiO₃ with 1 La for Sr and 1 Al for Ti in 4 formula units, in the lowest arrangement found, as a (001) film at 0% biaxial strain", "1000 over the static permittivity normal to the film": {"r²SCAN+rVV10": -3.2, "PBEsol": -3.2, "LDA": -3.1, "methods_agree_on_the_sign": "yes"}, "1000 over the mean static permittivity": {"r²SCAN+rVV10": 6.5, "PBEsol": 2.3, "LDA": 5.1, "methods_agree_on_the_sign": "yes"}, "the permittivity between fields of ±1 MV/cm normal to the film": {"r²SCAN+rVV10": 12.1, "PBEsol": 14.4, "LDA": 9.6, "methods_agree_on_the_sign": "yes"}, "the gap, in eV": {"r²SCAN+rVV10": 0.05, "PBEsol": 0.04, "LDA": 0.07, "HSE06": 0.07, "dielectric-dependent hybrid": 0.05, "methods_agree_on_the_sign": "yes"}}, "r²SCAN+rVV10_structure": {"cell_A": [[3.806, 3.806, 0.0], [3.806, -3.806, 0.0], [0.0, 0.0, -7.857]], "fractional_positions": {"Sr": "0.0000 0.0000 0.4914; 0.0000 0.0000 0.0110; 0.5000 0.5000 0.0079", "La": "0.5000 0.5000 0.4882", "Ti": "0.0000 0.5000 0.7543; 0.5000 0.0000 0.7515; 0.5000 0.0000 0.2472", "Al": "0.0000 0.5000 0.2496", "O": "0.0000 0.5000 0.4993; 0.0000 0.5000 0.0003; 0.2093 0.2077 0.7495; 0.5000 0.0000 0.5006; 0.2605 0.2670 0.2548; 0.5000 0.0000 0.9988; 0.2970 0.7042 0.7431; 0.2388 0.7555 0.2525; 0.7030 0.2958 0.7431; 0.7907 0.7923 0.7495; 0.7612 0.2445 0.2525; 0.7395 0.7330 0.2548"}}, "notes_on_the_results": {"doubts": ["The dopants have one of several orientations to the film, the same at every strain. In the stress-free cell, PBEsol's permittivity is 68.8 normal to this plane, and 68.8 to 189 over the planes that are equivalent without dopants or distortions."]}, "run_times": ["a search with the learned potential PET-MAD, 3 runs (20 atoms): 79 to 127 s each on 16 vCPUs (AMD EPYC, Intel Xeon).", "PBEsol relaxation in VASP, 5 runs (20 atoms): 96 to 2,521 s each on 16 vCPUs (AMD EPYC, Intel Xeon).", "PBEsol forces on displaced atoms in VASP, 11 runs (20 atoms): 586 to 1,162 s each on 16 vCPUs (AMD EPYC, Intel Xeon).", "r²SCAN+rVV10 relaxation in VASP, 6 runs (20 atoms): 877 to 6,905 s each on 16 vCPUs (AMD EPYC, Intel Xeon).", "PBEsol permittivity and Born charges by perturbation theory in VASP, 3 runs (20 atoms): 465 to 762 s each on 16 vCPUs (AMD EPYC, Intel Xeon).", "r²SCAN+rVV10 forces on displaced atoms in VASP, 9 runs (20 atoms): 475 to 807 s each on 16 vCPUs (AMD EPYC, Intel Xeon).", "r²SCAN+rVV10 relaxation under constant forces in VASP, 2 runs (20 atoms): 965 to 1,103 s each on 16 vCPUs (AMD EPYC).", "r²SCAN+rVV10 levels on a fine mesh in VASP (20 atoms): 337 s on 16 vCPUs (AMD EPYC).", "PBEsol relaxation under constant forces in VASP, 2 runs (20 atoms): 266 to 297 s each on 16 vCPUs (AMD EPYC).", "PBEsol levels on a fine mesh in VASP, 3 runs (20 atoms): 118 to 200 s each on 16 vCPUs (AMD EPYC, Intel Xeon).", "LDA relaxation in VASP, 3 runs (20 atoms): 243 to 3,350 s each on 16 vCPUs (AMD EPYC, Intel Xeon).", "LDA forces on displaced atoms in VASP, 5 runs (20 atoms): 126 to 850 s each on 16 vCPUs (AMD EPYC, Intel Xeon).", "LDA permittivity and Born charges by perturbation theory in VASP (20 atoms): 727 s on 16 vCPUs (AMD EPYC).", "LDA relaxation under constant forces in VASP, 2 runs (20 atoms): 202 to 215 s each on 16 vCPUs (AMD EPYC).", "LDA levels on a fine mesh in VASP (20 atoms): 206 s on 16 vCPUs (AMD EPYC).", "HSE06 single point in VASP, 2 runs (20 atoms): 337 to 401 s each on 32 vCPUs (AMD EPYC).", "dielectric-dependent hybrid single point in VASP (20 atoms): 470 s on 32 vCPUs (AMD EPYC)."]}